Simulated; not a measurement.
{"material": "amorphous SiO₂/largely crystalline HfO₂ with an oxide layer of 75% U and 25% Be", "family": "dipole layers between amorphous silica and largely crystalline hafnia", "design": {"dopant": "Be", "codopant": "U", "share": 75}, "added_cations_1e14_per_cm2": {"Be": 1.81, "U": 5.44}, "method": "Learned potentials made this structure. NEP89 quenched the two films, and PET-MAD relaxed them, and then, with every mass set to 25 u, melted the middle of the stack at 5000 K, held it at 3200 K for 4.5 ps, cooled it to 1400 K in 9 ps and then to 100 K, and relaxed it. r²SCAN at 500 eV (PAW, Γ point, dipole correction) then relaxed it for up to 12 steps, towards 0.12 eV/Å. Atoms tagged 0 stayed where the potentials put them, and those tagged 2 moved as one body. The undoped stacks' and crystalline oxides' values were calculated beforehand in the DFT code, with the same PAW files. A threshold shift is the vacuum step of a blank, which is the same stack with a layer of HfO₂, less this stack's.", "check_against_measurements": "This method missed its check: for six elements, differences between mean shifts were 0.32 V off, where 0.25 was allowed and predicting no change gives 0.44. That supports a large change's direction, and not its size. The other quantities are unchecked. No measured shift was compared for Be. No measured shift was compared for U.", "limits": "There is no silicon channel, gate metal or fixed charge, and the layer was put at the interface by hand. The potentials have no explicit long-range electrostatics. PET-MAD's energies favour large dipoles more than r²SCAN's do, so it probably exaggerates differences between layers. The slab's free faces can set its gap. The melt's height is fixed by an assumed volume for each oxide, which the added thickness mostly repeats.", "note": "This is one small glass. Its step scatters from glass to glass by 0.6 to 1.2 V, depending on the layer, so only the mean of many is a prediction. A state's shares are as the DFT code divides it among the atoms, and another division would give other shares.", "zero_of_the_shifts": "The blank only adds HfO₂ to HfO₂, which should shift nothing, yet its vacuum step lies 0.26 ± 0.05 V from that of the stack with no layer, for an unknown cause. So the zero of these shifts is unsure by about that much, and those from the blank were mostly more negative than the measured ones. This layer's mean shift is negative from the blank and positive from the stack with no layer, so the calculation doesn't show which way it moves a threshold.", "threshold_shift_of_all_cells_V": {"mean": -0.044, "standard_error": 0.062, "cells": 123, "mean_from_the_stack_with_no_layer": 0.228}, "r2SCAN": {"vacuum_step_hafnia_less_silica_eV": -0.318, "slab_gap_eV": 0.817, "highest_filled_state_shares": {"O": 0.96, "Si": 0.0, "Hf": 0.04, "U": 0.0, "Be": 0.0}, "lowest_empty_state_shares": {"O": 0.09, "Si": 0.0, "Hf": 0.0, "U": 0.9, "Be": 0.0}, "threshold_shift_V": -1.02, "largest_force_left_eV_per_angstrom": 1.235, "dopants": {"Be": {"effective_coordination_number": 3.41, "oxygen_bond_angstrom": 1.596, "share_of_its_oxygens_on_Si": 0.17, "share_of_its_oxygens_on_Hf": 0.83}, "U": {"effective_coordination_number": 5.44, "oxygen_bond_angstrom": 2.065, "share_of_its_oxygens_on_Si": 0.42, "share_of_its_oxygens_on_Hf": 0.48}}, "Si_O_Si_bridges": 40, "oxygens_on_one_Si": 16, "O_O_bonds": 0}, "structure_from_the_learned_potentials": {"cell_angstrom": [10.5, 10.5, 30.0], "elements": "O Si O O O O Si O O O Si O O O Si O O Si O Si O Si O O O Si O Si Si O Si Si O O O O Si O O O O O Si O O O O O Si Si Si Si O O O O O O O O Si O O Si Si Si O O Si O Si O Hf O O O Hf Hf Hf O O O Hf Hf O O O Hf Hf O O Hf O O O O Hf O O Hf Hf Hf O O O O O O Hf O Hf O O O O O Hf O Hf Hf O Hf O Hf O O O O O O Hf O Hf O O O O O Hf Hf O O O O O O O O O O U O O O O O O U O U U Be O O O O O U O O U Be", "tags": "1010111101100101101110101000101111011100001000010010101001000001011011002222222111221221121211111221122211222111212121212121212122112212121112111111111111111111111111111111", "positions_angstrom": [[10.162, 4.305, 11.366], [9.276, 6.598, 8.907], [1.372, 10.096, 10.38], [2.996, 5.014, 5.19], [9.554, 2.014, 10.246], [6.865, 8.182, 10.61], [1.464, 7.346, 13.496], [9.525, 9.065, 10.802], [1.563, 6.036, 6.921], [5.573, 8.102, 14.027], [0.343, 9.668, 11.562], [9.256, 2.443, 7.475], [2.486, 1.594, 8.915], [9.069, 10.344, 14.731], [8.118, 1.306, 7.364], [7.613, 0.21, 11.189], [10.173, 8.564, 17.275], [5.619, 5.34, 8.461], [3.526, 0.858, 11.203], [2.738, 0.312, 9.903], [6.457, 6.055, 15.794], [3.418, 9.474, 7.444], [1.768, 2.933, 17.175], [8.483, 7.932, 8.389], [2.616, 4.306, 19.242], [4.455, 5.193, 5.893], [5.246, 6.572, 5.531], [1.819, 4.564, 6.258], [3.02, 2.186, 12.014], [4.248, 5.209, 7.551], [2.526, 4.303, 17.65], [0.291, 3.136, 10.385], [5.5, 1.753, 14.508], [1.67, 2.7, 11.2], [0.328, 7.123, 8.854], [3.094, 7.315, 13.383], [7.992, 9.125, 11.349], [1.106, 7.634, 15.054], [0.644, 3.569, 8.762], [4.739, 2.2, 7.607], [10.146, 8.079, 6.479], [4.772, 8.794, 6.868], [6.922, 6.547, 10.719], [6.522, 4.073, 7.942], [7.016, 1.912, 6.33], [3.622, 9.763, 9.047], [6.17, 6.789, 7.989], [7.128, 2.706, 11.103], [5.922, 2.996, 6.851], [5.887, 7.631, 6.616], [7.962, 1.554, 10.294], [8.675, 8.676, 6.963], [0.945, 8.523, 12.52], [8.685, 10.321, 7.012], [0.907, 5.914, 12.992], [0.257, 4.085, 6.154], [2.465, 3.141, 6.779], [8.442, 6.182, 10.239], [2.119, 8.528, 7.297], [7.323, 1.287, 8.778], [10.026, 3.853, 7.608], [3.101, 0.407, 6.711], [5.366, 3.873, 5.591], [4.011, 8.198, 14.386], [0.922, 7.451, 7.36], [10.326, 4.718, 12.97], [0.375, 3.322, 13.634], [9.201, 5.213, 8.008], [2.816, 0.613, 14.744], [5.759, 5.583, 10.053], [3.167, 1.871, 7.459], [7.318, 8.254, 6.126], [9.598, 2.446, 23.28], [8.243, 9.449, 24.741], [2.993, 5.945, 24.751], [8.243, 5.945, 24.742], [9.611, 5.944, 23.274], [6.942, 4.193, 24.38], [9.611, 9.447, 23.272], [0.569, 7.072, 18.953], [1.517, 5.546, 17.025], [6.665, 2.107, 20.473], [1.696, 7.695, 24.381], [6.948, 7.696, 24.372], [2.218, 9.371, 17.361], [8.185, 0.709, 22.79], [5.793, 2.448, 24.809], [1.489, 4.335, 20.937], [4.883, 1.024, 19.96], [2.935, 4.188, 22.8], [6.581, 4.264, 14.162], [1.688, 0.697, 24.388], [7.75, 4.89, 20.111], [3.976, 9.681, 21.039], [1.078, 2.376, 21.263], [0.196, 0.556, 19.542], [8.14, 4.104, 15.72], [0.541, 2.446, 24.81], [5.464, 4.193, 22.996], [4.999, 6.341, 17.18], [9.52, 5.67, 19.277], [4.359, 5.946, 23.278], [0.215, 4.193, 22.997], [5.803, 5.951, 24.8], [3.526, 9.74, 14.275], [4.845, 10.292, 17.972], [2.947, 7.698, 22.796], [5.463, 0.7, 22.996], [4.347, 2.447, 23.287], [8.529, 7.387, 19.629], [2.016, 0.661, 20.836], [1.478, 9.093, 20.562], [5.804, 9.444, 24.802], [10.215, 0.651, 16.947], [5.474, 7.697, 22.984], [2.265, 6.113, 21.169], [6.942, 0.698, 24.379], [8.537, 4.762, 17.572], [4.358, 9.447, 23.28], [8.045, 0.57, 20.366], [2.984, 2.448, 24.769], [5.485, 1.392, 16.611], [8.186, 4.187, 22.792], [10.176, 8.859, 19.599], [0.552, 5.949, 24.804], [3.907, 2.145, 21.194], [2.992, 9.449, 24.752], [4.901, 6.647, 20.925], [0.215, 0.7, 22.997], [2.934, 0.709, 22.801], [6.971, 3.45, 18.82], [8.242, 2.35, 13.791], [1.69, 4.193, 24.387], [8.235, 2.448, 24.759], [8.068, 8.478, 12.842], [0.226, 7.696, 22.987], [8.526, 9.881, 18.687], [8.198, 7.698, 22.787], [6.597, 6.573, 19.944], [3.111, 7.705, 20.584], [9.241, 9.585, 21.201], [0.551, 9.443, 24.803], [10.231, 5.503, 21.092], [6.402, 10.037, 19.976], [6.032, 7.815, 18.37], [9.052, 5.222, 13.924], [5.25, 2.33, 18.386], [8.281, 7.785, 15.493], [3.834, 7.58, 15.896], [3.354, 7.172, 18.507], [8.671, 9.601, 16.658], [2.819, 1.73, 13.559], [3.889, 4.691, 16.877], [5.86, 5.225, 18.605], [8.528, 2.024, 18.855], [4.306, 3.179, 12.104], [0.11, 3.811, 19.164], [0.034, 2.163, 18.088], [3.489, 0.982, 16.196], [7.317, 6.941, 14.056], [1.792, 7.524, 17.097], [3.24, 0.105, 17.707], [9.684, 2.883, 15.981], [6.98, 0.039, 16.413], [6.737, 6.126, 12.278], [10.464, 0.48, 12.445], [1.225, 0.457, 14.952], [6.227, 2.764, 12.989], [2.881, 0.894, 19.05], [6.864, 2.938, 16.662], [10.083, 1.508, 14.271], [5.815, 9.301, 18.687]]}, "structure_after_r2SCAN": {"cell_angstrom": [10.5, 10.5, 30.0], "elements": "O Si O O O O Si O O O Si O O O Si O O Si O Si O Si O O O Si O Si Si O Si Si O O O O Si O O O O O Si O O O O O Si Si Si Si O O O O O O O O Si O O Si Si Si O O Si O Si O Hf O O O Hf Hf Hf O O O Hf Hf O O O Hf Hf O O Hf O O O O Hf O O Hf Hf Hf O O O O O O Hf O Hf O O O O O Hf O Hf Hf O Hf O Hf O O O O O O Hf O Hf O O O O O Hf Hf O O O O O O O O O O U O O O O O O U O U U Be O O O O O U O O U Be", "tags": "1010111101100101101110101000101111011100001000010010101001000001011011002222222111221221121211111221122211222111212121212121212122112212121112111111111111111111111111111111", "positions_angstrom": [[10.071, 4.34, 11.229], [9.276, 6.598, 8.907], [1.268, 10.134, 10.264], [2.996, 5.014, 5.19], [9.533, 2.003, 10.229], [6.787, 8.276, 10.546], [1.378, 7.379, 13.297], [9.38, 9.282, 10.726], [1.563, 6.036, 6.921], [5.483, 8.092, 13.925], [0.248, 9.78, 11.478], [9.256, 2.443, 7.475], [2.486, 1.594, 8.915], [8.955, 10.412, 14.507], [8.118, 1.306, 7.364], [7.444, 0.354, 11.23], [10.198, 8.766, 17.154], [5.619, 5.34, 8.461], [3.418, 0.791, 11.23], [2.688, 0.295, 9.878], [6.434, 5.986, 15.638], [3.418, 9.474, 7.444], [1.626, 2.886, 16.944], [8.483, 7.932, 8.389], [2.519, 4.217, 18.993], [4.455, 5.193, 5.893], [5.246, 6.572, 5.531], [1.819, 4.564, 6.258], [2.939, 2.167, 11.987], [4.248, 5.209, 7.551], [2.408, 4.263, 17.392], [0.259, 3.141, 10.352], [5.424, 1.614, 14.325], [1.638, 2.722, 11.145], [0.328, 7.123, 8.854], [3.004, 7.36, 13.174], [7.867, 9.255, 11.308], [1.02, 7.629, 14.865], [0.644, 3.569, 8.762], [4.739, 2.2, 7.607], [10.146, 8.079, 6.479], [4.772, 8.794, 6.868], [6.875, 6.637, 10.661], [6.522, 4.073, 7.942], [7.016, 1.912, 6.33], [3.622, 9.763, 9.047], [6.17, 6.789, 7.989], [7.088, 2.844, 10.94], [5.922, 2.996, 6.851], [5.887, 7.631, 6.616], [7.937, 1.625, 10.265], [8.675, 8.676, 6.963], [0.806, 8.554, 12.358], [8.685, 10.321, 7.012], [0.802, 5.964, 12.795], [0.257, 4.085, 6.154], [2.465, 3.141, 6.779], [8.404, 6.254, 10.238], [2.119, 8.528, 7.297], [7.323, 1.287, 8.778], [10.026, 3.853, 7.608], [3.101, 0.407, 6.711], [5.366, 3.873, 5.591], [3.908, 8.188, 14.235], [0.922, 7.451, 7.36], [10.232, 4.759, 12.827], [0.349, 3.379, 13.437], [9.201, 5.213, 8.008], [2.686, 0.583, 14.671], [5.728, 5.627, 10.042], [3.167, 1.871, 7.459], [7.318, 8.254, 6.126], [9.454, 2.391, 23.038], [8.099, 9.395, 24.498], [2.848, 5.891, 24.508], [8.099, 5.891, 24.5], [9.467, 5.89, 23.031], [6.797, 4.138, 24.137], [9.467, 9.392, 23.029], [0.353, 6.958, 18.647], [1.418, 5.495, 16.75], [6.513, 2.061, 20.278], [1.552, 7.641, 24.138], [6.804, 7.642, 24.129], [2.221, 9.298, 17.18], [8.04, 0.655, 22.548], [5.649, 2.393, 24.566], [1.397, 4.323, 20.72], [4.771, 1.035, 19.752], [2.791, 4.134, 22.557], [6.417, 4.121, 13.963], [1.544, 0.643, 24.145], [7.587, 4.842, 19.96], [3.784, 9.643, 20.789], [0.908, 2.203, 20.568], [0.237, 0.209, 19.019], [7.934, 4.146, 15.562], [0.396, 2.391, 24.568], [5.32, 4.139, 22.753], [4.893, 6.266, 16.989], [9.319, 5.608, 19.084], [4.214, 5.892, 23.036], [0.071, 4.139, 22.755], [5.659, 5.896, 24.558], [3.414, 9.73, 14.166], [4.744, 10.247, 17.849], [2.803, 7.643, 22.554], [5.318, 0.645, 22.753], [4.202, 2.393, 23.045], [8.35, 7.351, 19.457], [1.965, 0.382, 20.637], [1.336, 8.928, 20.307], [5.66, 9.39, 24.559], [9.734, 0.977, 16.654], [5.329, 7.643, 22.742], [2.033, 6.096, 20.867], [6.797, 0.644, 24.137], [8.317, 4.745, 17.419], [4.214, 9.393, 23.037], [7.874, 0.498, 20.241], [2.84, 2.394, 24.526], [5.418, 1.309, 16.434], [8.041, 4.132, 22.549], [9.967, 8.712, 19.323], [0.407, 5.895, 24.562], [3.722, 2.096, 20.966], [2.848, 9.394, 24.51], [4.705, 6.466, 20.767], [0.07, 0.646, 22.754], [2.789, 0.655, 22.559], [6.886, 3.389, 18.648], [8.152, 2.281, 13.504], [1.546, 4.138, 24.144], [8.091, 2.393, 24.517], [7.978, 8.602, 12.793], [0.081, 7.642, 22.745], [8.332, 9.868, 18.49], [8.054, 7.644, 22.544], [6.415, 6.49, 19.785], [3.009, 7.626, 20.346], [9.222, 9.621, 20.953], [0.406, 9.389, 24.561], [10.086, 5.412, 20.862], [6.238, 9.959, 19.872], [5.844, 7.742, 18.242], [8.939, 5.268, 13.743], [5.146, 2.3, 18.178], [8.234, 7.802, 15.427], [3.718, 7.496, 15.711], [3.214, 7.068, 18.3], [8.638, 9.764, 16.441], [2.654, 1.742, 13.528], [3.789, 4.632, 16.639], [5.715, 5.142, 18.432], [8.651, 2.065, 19.0], [4.281, 3.089, 12.035], [0.055, 3.949, 18.826], [0.242, 2.077, 18.341], [3.415, 0.968, 16.08], [7.282, 7.013, 13.965], [1.659, 7.487, 16.895], [3.174, 0.041, 17.541], [9.59, 3.12, 15.582], [6.757, -0.107, 16.201], [6.672, 6.236, 12.226], [10.493, 0.581, 12.416], [1.123, 0.403, 14.964], [6.207, 2.566, 12.818], [2.729, 0.852, 18.842], [6.879, 2.768, 16.524], [10.058, 1.622, 14.249], [5.708, 9.244, 18.548]]}, "run_times": ["melt and quench of 2 cells with the learned potential PET-MAD, 64 runs (172 atoms): 2,895 to 4,950 s each on 4 vCPUs (AMD EPYC, Intel Xeon).", "r²SCAN relaxation, 128 runs (172 atoms): 465 to 4,455 s each on 16 vCPUs (AMD EPYC, Intel Xeon).", "HSE06 single point, 4 runs (172 atoms): 569 to 924 s each on 16 vCPUs (AMD EPYC)."]}